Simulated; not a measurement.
{"formula": "K3Mo2Br9", "space_group": "P6_3/m", "property": "relaxed structure and formation energy", "method": {"name": "r²SCAN+U+rVV10 (U = 2.7 eV on Mo)", "program": "dft", "known_error": "On oxides and halides with a U in our tests, it missed measured formation enthalpies by 0.03 eV per atom and volumes by 2% on average. Its competing phases and elements may have used any of our builds. Put on one zero, their energies agreed within 0.13 meV per atom in nine of ten, but about one magnetic run in fifty ended in another state."}, "notes": ["A learned potential took the relaxation's first steps, and DFT finished it. No distortion of lower symmetry was looked for, except any that an order of spins or orbitals brings, so the crystal may be unstable against one.", "The hull is built from a list of measured and predicted phases of these elements, in the same method. Most of those were relaxed by a learned potential and then loosely by DFT, which in a few left the potential's cell as it was.", "The energies of the metals with a U, and of O₂, F₂ and Cl₂, each have a shift that is fitted to measured formation enthalpies.", "A label such as K1 counts that element's sites, in the structure's order.", "The formation energy is relative to bcc K, Mo's fitted energy and solid Br₂.", "Its gap is called direct or indirect in the zone of the magnetic cell, which is twice as large as the crystal's primitive cell and folds its bands.", "r²SCAN+U+rVV10 can choose the wrong magnetic order, or give one to a crystal that really has none."], "caution": "Some of these results are doubtful; see the notes after them.", "values": {"formation_energy_eV_per_atom": -1.365, "energy_above_hull_meV_per_atom": 0, "band_gap_eV": 3.09, "gap_is_direct": true, "least_direct_gap_eV": 3.09, "density_g_per_cm3": 3.9, "volume_Å3_per_atom": 31.29, "magnetic_order": "antiferromagnetic", "kind_of_order_is_decided_in_this_method": true, "net_moment_μB_per_formula_unit": 0.0, "dimensions_of_bonding": 3, "is_polar": false, "nearest_neighbours_Å": {"Mo–Br": 2.56, "K–Br": 3.33}, "neighbours": {"K1": "12 Br (3 at 3.33, 6 at 3.74 and 3 at 4.04 Å) [KBr₁₂ anticuboctahedron]", "K2": "12 Br (6 at 3.34 to 3.42 and 6 at 4.12 to 4.21 Å) and 1 Mo at 4.07 Å [distorted KBr₁₂ cuboctahedron]", "Mo": "6 Br (3 at 2.56 and 3 at 2.68 Å) and 1 Mo at 3.27 Å [MoBr₆ octahedron, angles 87 to 93°]", "Br1": "2 Mo at 2.68 Å (75° apart) and 2 K at 3.33 and 4.04 Å", "Br2": "1 Mo at 2.56 Å and 4 K at 3.34 to 4.12 Å"}, "lowest_mixture_of_other_formulas": [{"formula": "MoBr3", "space_group": "R-3", "share_of_atoms": 0.571, "formation_energy_eV_per_atom": -0.895, "structure_is_by_analogy": true}, {"formula": "KBr", "space_group": "Fm-3m", "share_of_atoms": 0.429, "formation_energy_eV_per_atom": -1.979, "structure_is_from": "the Materials Project"}], "energy_above_that_mixture_meV_per_atom": -5}, "measured": ["Measured at an unlisted temperature: a = 7.481 Å and c = 17.568 Å (Stranger et al., Journal of Solid State Chemistry 69, 162, 1987; COD 1530835). The relaxed volume is 2.9% larger. In the measured cell, the relaxed fractional coordinates put every atom within 0.26 Å of its measured place. One Mo atom's nearest neighbours in the measured crystal include Mo at 2.58 Å, and in the relaxed one those two lie 3.26 Å apart.", "Measured: volume 30.41 Å³/atom (diffraction)."], "structure": {"cell": {"a": 7.373, "c": 18.609}, "sites": [["K", "2a", 0, 0, 0.25], ["K", "4f", "1/3", "2/3", 0.0567], ["Mo", "4f", "1/3", "2/3", 0.6623], ["Br", "6h", -0.0044, 0.4497, 0.25], ["Br", "12i", 0.1146, 0.3366, 0.5868]], "relaxed_in": "r²SCAN+U+rVV10 (U = 2.7 eV on Mo)", "before_relaxation": {"source": "a measured one from the Crystallography Open Database", "space_group": "P6_3/m", "cell": {"a": 7.481, "c": 17.568}, "sites": [["K", "2a", 0, 0, 0.25], ["K", "4f", "1/3", "2/3", 0.0648], ["Mo", "4f", "1/3", "2/3", 0.6767], ["Br", "6h", 0.0127, 0.4578, 0.25], ["Br", "12i", 0.1257, 0.3458, 0.5934]]}}, "notes_on_the_results": {"notes": ["In a separate calculation of its elastic constants at 0 K, a strain lowered the structure's energy, so it came out mechanically unstable. These values are for it undistorted.", "Through its 6 Br, Mo shares a face with 1 Mo. That count leaves out K.", "Another structure of this formula, one built by analogy in space group P6_3/mmc, lies 7 meV per atom above the crystal.", "Occupations of the d shells' natural orbitals, out of 1 for each spin, with U = 2.7 eV on Mo: Mo, majority 0.99 × 2, 0.98, 0.40 × 2 and minority 0.31 × 2, 0.11, 0.10 × 2.", "A U works against bonds between atoms of Mo or W, and favours moments in their place. In our tests the U stretched the Mo–Mo pairs of four halides 0.6 to 0.7 Å beyond their measured lengths, which r²SCAN alone missed by 0.2 to 0.3. It stretched two other crystals' by 0.2, and left several as they were. In this crystal, atoms of Mo or W have moments, and their polyhedra share edges or faces. Not all such neighbours really bond. But if these do, their moments, their couplings and the gap may be false, and a form with shorter bonds may be more stable.", "The gap in r²SCAN+U+rVV10 may be too narrow, but a U on Mo or W can also open a gap in a crystal that is really a metal."]}, "run_times": {"relaxation_and_ground_state": ["r²SCAN+U+rVV10 single point, 24 runs (spin-polarised): from 10 s (28 atoms, 18 k-points, light settings) to 3.4 min (56 atoms, 36 k-points, light settings) on 16 vCPUs (AMD EPYC), summing to 21 min.", "r²SCAN+U+rVV10 search for the lowest filling of the orbitals (28 atoms, 4 k-points, spin-polarised, light settings): 10 min on 4 vCPUs (AMD EPYC).", "r²SCAN+U+rVV10 relaxation, 3 runs (spin-polarised): from 40 s (28 atoms, 18 k-points, 6 steps) to 69 s (56 atoms, 6 k-points, 7 steps) on 16 vCPUs (AMD EPYC), summing to 2.5 min.", "r²SCAN+U+rVV10 single point (28 atoms, 18 k-points, light settings): 21 s on 4 vCPUs (AMD EPYC).", "r²SCAN+U+rVV10 single point with band energies, 2 runs (56 atoms, 24 k-points, spin-polarised): 2.2 min (bands at 33 k-points) and 2.3 min (bands at 34 k-points) on 16 vCPUs (AMD EPYC).", "Together these used 8.2 vCPU-hours."]}}